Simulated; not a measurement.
{"formula": "AgFeS2", "space_group": "I-42d", "property": "surface energy and band edges", "of": {"face": "(1 0 1)", "terminations": ["S, with Fe at 0.40 Å beneath it as cut", "Ag, with S at 0.62 Å beneath it as cut"]}, "method": {"name": "r²SCAN on a slab, with HSE06 for the band edges that are marked so", "program": "dft", "known_error": "Magnets with a gap are untested, and on ten faces of other crystals ionisation energies were on average 0.8 eV too low in r²SCAN and 0.4 eV off in HSE06, and up to 1.7 and 1.1 too low."}, "notes": ["The slab was started in the crystal's magnetic order, and no other was tried at the face.", "The moments are sizes, for each element's outermost atoms, however deep those lie. Each is within a sphere whose radius is about 0.4 of its atom's shortest bond, so a change in that bond at the face changes the value by that alone.", "The cut breaks 9.0 Ag–S (2.54 Å) and 3.0 Fe–S (2.24 Å) bonds per nm², for the two new faces together.", "The slab's two sides differ, so its energy and stress are their means, and any pair of numbers is in the order of the terminations.", "The slab's atoms weren't shaken in DFT, so any distortion that orders the orbitals at the face may have been missed. In our tests with a U on six faces whose ions have a choice of orbitals, shaking lowered two surface energies, by 12 and 23%.", "The slab is bare and stoichiometric. A learned potential (PET-OMat) chose its cut and starting positions, from which r²SCAN relaxed it, with its middle held. A reconstruction may have been missed.", "The remaining notes are on the crystal's structure and ground state.", "r²SCAN's large moments can open a gap in a chalcogenide or pnictide of Fe, Co or Ni that is really a metal, as FeSe is, though a real gap may also be over twice as wide.", "r²SCAN can choose the wrong magnetic order, or give one to a crystal that really has none."], "caution": "Some of these results are doubtful; see the notes after them.", "values": {"mean_surface_energy_J_per_m2": 0.56, "ionisation_energy_eV": [6.34, 5.89], "electron_affinity_eV": [5.57, 5.12], "ionisation_energy_hse06_eV": [6.86, 6.41], "electron_affinity_hse06_eV": [4.97, 4.53], "mean_tensile_surface_stress_averaged_over_directions_N_per_m": -0.1, "outer_atoms_move_out_from_slab_middle_A": [{"S": -0.1}, {"Ag": -0.92}], "moment_within_spheres_of_topmost_atoms_μB": [{"Fe": 3.32}, {"Fe": 3.43}], "their_moment_within_spheres_in_the_crystal_μB": [{"Fe": 3.39}, {"Fe": 3.39}]}, "structure": {"cell": {"a": 5.653, "c": 10.398}, "sites": [["Ag", "4a", 0, 0, 0], ["Fe", "4b", 0, 0, 0.5], ["S", "8d", 0.2947, 0.25, 0.125]], "relaxed_in": "r²SCAN", "starting_structure": "a measured one from the Crystallography Open Database", "slab": {"atoms": 40, "thickness_A": 24.8, "surface_cell": {"a": 5.65, "b": 6.56, "gamma": 115.5}}}, "ground_state": {"method": "r²SCAN", "program": "dft", "energy_above_hull_meV_per_atom": 0, "magnetic_order": "antiferromagnetic"}, "notes_on_the_results": {"notes": ["Relaxing forms new Ag–Ag bonds of 2.83 Å.", "It moves Ag atoms by up to 1.0 Å, so the values are of a face that has rearranged, and may no longer end as it was cut.", "Another cut of this face gives 0.87 J/m²."]}, "run_times": {"this_property": ["The learned potential PET-OMat, first guess at the structure, which DFT may not use (8 atoms): 7 s on 4 vCPUs (Intel Xeon).", "The learned potential PET-OMat, screening and relaxations of candidate slabs, 3 runs (at most 96 atoms): from 69 s (1 face) to 8.7 min (13 faces) on 16 vCPUs (AMD EPYC), summing to 11 min.", "r²SCAN relaxation in a fixed cell, 8 runs (spin-polarised, cell with vacuum): from 47 s (24 atoms, 16 k-points, 6 steps) to 4.7 min (80 atoms, 8 k-points, 6 steps) on 16 vCPUs, summing to 15 min.", "r²SCAN relaxation in a fixed cell (24 atoms, 16 k-points, spin-polarised, cell with vacuum, 5 steps): 1.8 min on 4 vCPUs (Intel Xeon 6975P-C).", "r²SCAN single point, 8 runs (spin-polarised): from 35 s (8 atoms, 180 k-points) to 6.5 min (32 atoms, 15 k-points, cell with vacuum) on 4 vCPUs, summing to 26 min.", "r²SCAN single point, 12 runs (spin-polarised, cell with vacuum): from 14 s (24 atoms, 9 k-points) to 3.4 min (32 atoms, 100 k-points) on 16 vCPUs (AMD EPYC), summing to 16 min.", "r²SCAN single point with band energies, 3 runs (spin-polarised, cell with vacuum): from 1.9 min (40 atoms, 25 k-points, bands at 29 k-points) to 7.5 min (80 atoms, 15 k-points, bands at 22 k-points) on 16 vCPUs (AMD EPYC), summing to 12 min.", "r²SCAN single point with band energies, 2 runs (8 atoms, bands at 1 k-point, spin-polarised): 11 s (75 k-points) and 14 s (5×5×5 k-mesh) on 4 vCPUs (AMD EPYC).", "HSE06 single point with band energies (8 atoms, 75 k-points, bands at 5 k-points, spin-polarised): 34 s on 16 vCPUs (AMD EPYC).", "HSE06 single point, 4 runs (spin-polarised, cell with vacuum): from 85 s (24 atoms, 9 k-points) to 5.4 min (48 atoms, 6 k-points) on 16 vCPUs (AMD EPYC), summing to 15 min.", "Together these used 20 vCPU-hours.", "These runs were for 4 cuts of its faces together."]}}